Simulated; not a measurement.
{"formula": "Co2Ir", "space_group": "Pnma", "property": "plasma frequency and Fermi velocity", "method": {"name": "r²SCAN", "program": "The DFT code and BoltzTraP2 26.3.1", "known_error": "In our tests on 28 metals, its plasma frequencies missed the measured ones by 13% in the median and were mostly too high, most of all in the magnets Fe and FeSn, at 1.7 and 2.6 times the measured."}, "notes": ["BoltzTraP2 interpolated the bands from 4167 irreducible k-points. The sums over the Fermi surface are at 300 K, without spin–orbit coupling. The plasma frequency is Drude's, unscreened. All electrons are taken to have one mean free path λ, which isn't calculated. Correlations that make electrons heavier are left out.", "These are the figures of the magnetic order that is given, and can change much with that order.", "The remaining notes are on the crystal's structure and ground state.", "r²SCAN puts the magnetic metals Cr, Fe and Co too low in energy beside many of their compounds, so one that has been made can seem unstable, most of all where that element is among its competing phases.", "The magnetic orders were compared without spin–orbit coupling, which is strong on Ir, and can change which is lowest.", "r²SCAN can give a metal moments that are too large, or that the real one lacks, and can choose the wrong order."], "caution": "The crystal's structure or ground state is in some doubt; see the notes after the results.", "values": {"plasma_frequency_eV": 5.2, "rms_fermi_velocity_1e5_m_per_s": 3.79, "resistivity_times_mean_free_path_1e-16_ohm_m2": 7.91, "lowest_plasma_frequency_eV": 5.1, "highest_plasma_frequency_eV": 5.32, "resistivity_times_mean_free_path_along_best_axis_1e-16_ohm_m2": 7.04, "resistivity_times_mean_free_path_along_worst_axis_1e-16_ohm_m2": 8.55, "spin_polarisation_of_current_percent": 3}, "structure": {"cell": {"a": 5.185, "b": 3.672, "c": 7.763}, "sites": [["Co", "4c", 0.1231, 0.25, 0.0826], ["Co", "4c", 0.119, 0.25, 0.7504], ["Ir", "4c", 0.134, 0.25, 0.4126]], "relaxed_in": "r²SCAN", "starting_structure": "a calculated one from the Alexandria database"}, "ground_state": {"method": "r²SCAN", "program": "dft", "energy_above_hull_meV_per_atom": 47, "magnetic_order": "ferromagnetic"}, "notes_on_the_results": {"notes": ["The plasma frequency is 5.32 eV along b, 5.17 along a and 5.10 along c, with a root mean square of 5.20.", "The resistivity times λ is 7.04 × 10⁻¹⁶ Ω m² along b, 8.30 along a and 8.55 along c, with a harmonic mean of 7.91.", "The mean plasma frequency is 3.73 eV for the majority spin and 3.61 eV for the minority spin, which add in squares. In these sums the two spins have 0.20 and 0.69 states per eV and atom, with root-mean-square velocities of 5.79 and 2.99 × 10⁵ m/s. With one relaxation time, the current's spin polarisation is 3%, in favour of the majority spin.", "The remaining notes are on the crystal's structure and ground state.", "Another structure of this formula, one from Alexandria in space group Cm, lies 25 meV per atom below the crystal."]}, "run_times": {"this_property": ["r²SCAN single point with band energies, 31 runs (12 atoms, 600 k-points, spin-polarised): from 26 s (bands at 312 k-points) to 70 s (bands at 160 k-points) on 16 vCPUs, summing to 21 min.", "BoltzTraP2, band interpolation and Boltzmann transport, 4 runs (12 atoms): from 20 s (29 bands, 230 irreducible k-points) to 45 s (29 bands, 1,558 irreducible k-points) on 4 vCPUs (Intel Xeon), summing to 1.8 min.", "BoltzTraP2, band interpolation and Boltzmann transport (12 atoms, 29 bands, 4,167 irreducible k-points): 77 s on 32 vCPUs (Intel Xeon).", "Together these used 6.4 vCPU-hours."]}}